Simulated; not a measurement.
{"formula": "AlBr3", "space_group": "P2_1/c", "property": "relaxed structure and ground state", "method": {"name": "BEEF-vdW", "program": "VASP 6.6.1", "in_general": "The crystal is relaxed with density functional theory in VASP, a plane-wave PAW code, using BEEF-vdW, a nonlocal van der Waals functional that was trained on molecules, solids and surfaces, with spin. DFT starts from a learned potential's guess (PET-MAD or PET-OMat) where that lies near the starting structure, and from the starting structure too where the guess goes far. A few collinear magnetic orders are tried wherever a moment survives, and the relaxation keeps the starting symmetry unless such an order lowers it. All this is at 0 K, for perfectly ordered crystals, without zero-point energy, spin–orbit coupling or a Hubbard U. VASP gives the energies, forces and stresses, and our own optimiser moves the atoms and the cell, with the stress corrected for the finite cutoff."}, "structure": {"cell": {"a": 7.951, "b": 7.297, "c": 10.697, "beta": 97.62}, "sites": [["Al", "4e", 0.1917, 0.0888, 0.0533], ["Br", "4e", 0.0779, 0.5691, 0.3574], ["Br", "4e", 0.2476, 0.1153, 0.512], ["Br", "4e", 0.3879, 0.5887, 0.6681]], "relaxed_in": "BEEF-vdW", "starting_structure": "a measured one from the Crystallography Open Database", "before_relaxation": {"space_group": "P2_1/c", "cell": {"a": 7.525, "b": 7.095, "c": 10.301, "beta": 96.45}, "sites": [["Al", "4e", 0.1975, 0.0918, 0.0508], ["Br", "4e", 0.0815, 0.5686, 0.3537], ["Br", "4e", 0.2499, 0.1075, 0.5096], ["Br", "4e", 0.4007, 0.5847, 0.6676]]}}, "values": {"volume_Å3_per_atom": 38.45, "density_g_per_cm3": 2.88, "formation_energy_eV_per_atom": -1.138, "band_gap_eV": 4.07, "least_direct_gap_eV": 4.07, "magnetic_order": "none"}, "measured": ["Measured at 293 K: a = 7.525 Å, b = 7.095 Å, c = 10.301 Å and β = 96.45° (Acta Chemica Scandinavica, 1997; COD 1557154). The relaxed volume is 12.6% larger. In the measured cell, the relaxed fractional coordinates put every atom within 0.11 Å of its measured place."], "notes_on_the_results": {"notes": ["Relaxed AlBr₃: space group P2_1/c, 16 atoms in the primitive cell, 38.45 Å³ per atom, 2.88 g/cm³", "Neighbours: Al has 4 Br (2 at 2.26 and 2 at 2.46 Å) [AlBr₄ tetrahedron, angles 94 to 121°]. Br1 has 2 Al at 2.46 Å (86° apart). Br2 has 1 Al at 2.26 Å. Br3 has 1 Al at 2.26 Å. The shortest Al–Al distance is 3.37 Å.", "The strongest bonds, judged by their lengths, form separate Al₂Br₆ groups, and the shortest contact between those is Br–Br at 4.18 Å.", "Formation energy: −1.138 eV per atom, from fcc Al (space group Fm-3m) and solid Br₂ (space group Cmce).", "Magnetism: no moments survive from a start with parallel spins.", "Band gap (BEEF-vdW): 4.07 eV, direct, at Γ."]}, "run_times": {"this_calculation": ["VASP, BEEF-vdW single point (16 atoms, 8 k-points, spin-polarised, light settings): 59 s on 32 vCPUs (AMD EPYC).", "The learned potential PET-OMat, finite-difference Hessian to precondition DFT's relaxation, 2 runs (16 atoms): 8 to 10 s each on 4 vCPUs (Intel Xeon).", "VASP, BEEF-vdW relaxation, 2 runs (16 atoms): 2.4 min (8 k-points, 5 steps) and 3.4 min (36 k-points, 3 steps) on 32 vCPUs.", "VASP, BEEF-vdW single point with band energies (16 atoms, 18 k-points, bands at 73 k-points): 2.2 min on 32 vCPUs (AMD EPYC).", "Together these used 4.8 vCPU-hours."]}}